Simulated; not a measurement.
{"formula": "Sb2Se3", "space_group": "P2_1/c", "property": "lattice thermal conductivity", "of": {"temperature_K": 600}, "method": {"name": "the phonons' Boltzmann equation with three-phonon, four-phonon and isotope scattering, and wave-like tunnelling between branches, on forces from r²SCAN+rVV10", "program": "The DFT code, phono3py 4.13 and FourPhonon 1.3, with our own scripts for the force constants", "known_error": "Our test against measurement left out runs that failed such a check."}, "notes": ["An element's sites are numbered in the order in which the structure lists them.", "Wavevectors q are in the reciprocal axes of the conventional cell.", "The values leave out spin–orbit coupling.", "The remaining notes are on the crystal's structure and ground state.", "Without spin–orbit coupling, a narrow gap in r²SCAN+rVV10 of a compound of Sb, Te, Hg or Tl can be too wide as well as too narrow."], "caution": "Some of these results are doubtful; see the notes after them.", "structure": {"cell": {"a": 4.282, "b": 10.232, "c": 13.724, "beta": 107.64}, "sites": [["Sb", "4e", 0.0932, 0.1746, 0.4886], ["Sb", "4e", 0.3639, 0.1816, 0.76], ["Se", "4e", 0.0968, 0.606, 0.6015], ["Se", "4e", 0.3455, 0.0909, 0.345], ["Se", "4e", 0.4089, 0.7021, 0.3798]], "relaxed_in": "r²SCAN+rVV10", "starting_structure": "a calculated one from the Open Quantum Materials Database"}, "values": {"conductivity_W_per_m_K": null}, "ground_state": {"method": "r²SCAN+rVV10", "program": "dft", "energy_above_hull_meV_per_atom": 25, "magnetic_order": "none"}, "notes_on_the_results": {"notes": ["The conductivity isn't settled, since much of the heat would pass by tunnelling between modes, which this method overestimates in a crystal of weakly bound layers, chains or molecules.", "The solution itself came to 0.63 W/(m K), as a mean over directions. That and the figures below may be far off, and count as no values. The force constants were fitted to the forces in 70 randomly displaced supercells, with Born charges found by perturbation theory with r²SCAN.", "By direction, the solution came to 0.64 W/(m K) along a, 0.31 along b and 0.91 along c. The lowest isn't settled, since much of it is tunnelling between modes, which this method overestimates across weakly bound layers or chains.", "The heat capacity is 1.43 MJ/(m³ K). In displacements as large as classical thermal motion's, the cubic forces are 26% of the harmonic ones. The strongest bonds set that figure, which says little of a loosely held atom. Over all the modes, most of which carry little heat, the phonons' widths are on average 4.6% of their frequencies. Four-phonon collisions make 16% of the scattering of those that carry the heat.", "Half of the heat is carried by phonons below 28 cm⁻¹, and nine tenths below 59, in a spectrum that reaches 232 and whose widest gap runs from 118 to 145. Half is carried by free paths of over 9.6 nm, in modes that hold 1.1% of the heat capacity. Half is carried by phonons that are faster than 1.4 km/s, and half by those that live longer than 6.7 ps. These medians follow whichever modes still carry the heat, so more scattering can raise them.", "By frequency, in steps of 20 cm⁻¹ from zero, the shares of the heat are 32, 39, 19, 2, 2 and 2%, with 4% above 120. By branch, counted from the lowest at each wavevector, the first 6 carry 17, 17, 22, 5, 6 and 3%, and the other 54 together 30%.", "These are the 8 modes with the largest shares of the heat on this mesh of 325 wavevectors, each with its number of equivalent wavevectors, its frequency, speed and lifetime, and their joint share: branch 3 at q = (0, 0, 1/5), ×2, 19 cm⁻¹, 3.5 km/s, 36 ps, 5.7%; branch 3 at q = (0, 1/5, 1/5), ×4, 22 cm⁻¹, 2.6 km/s, 15 ps, 3.1%; branch 3 at q = (1/13, 0, 0), ×2, 16 cm⁻¹, 3.0 km/s, 12 ps, 1.9%; branch 3 at q = (0, 1/5, 0), ×2, 16 cm⁻¹, 2.3 km/s, 17 ps, 1.7%; branch 2 at q = (0, 1/5, 1/5), ×4, 15 cm⁻¹, 1.7 km/s, 19 ps, 1.7%; branch 3 at q = (1/13, 0, −1/5), ×2, 20 cm⁻¹, 3.0 km/s, 10 ps, 1.5%; branch 2 at q = (0, 1/5, 0), ×2, 10 cm⁻¹, 1.4 km/s, 39 ps, 1.4%; branch 7 at q = (0, 0, 2/5), ×2, 37 cm⁻¹, 3.1 km/s, 13 ps, 1.4%. The modes nearest Γ also stand for the longer waves that the mesh misses, so their shares, and those of the lowest frequencies, depend on the mesh. The four-phonon rates are sampled at random, so the lifetime and share of a mode that is scattered mostly that way can be far off.", "It would be 17% higher without four-phonon scattering, the same with one isotope of each element, and 1% lower by relaxation times, which treat every collision as resisting the flow. Tunnelling between modes gives 20% of it, or 0.13 W/(m K), which is left out of the shares of the heat above. Our own correction for the longest sound waves, which phono3py's mesh samples poorly, gives 10% of the conductivity. In grains of 100 nm, whose walls scatter every phonon, it is 0.55 W/(m K), or 87% as much. That includes 0.13 W/(m K) of tunnelling, which was calculated again with the walls' scattering added to the modes' widths. Of the heat in those grains, tunnelling aside, half is carried below 32 cm⁻¹ and nine tenths below 73, and the lowest three branches carry 51%. Tunnelling isn't calculated again for the mean values without four-phonon scattering and with one isotope of each element, but is held at 0.13 W/(m K).", "By the fitted force constants, the lowest optical mode at Γ is 23 cm⁻¹, moving the atoms mostly along a, with 53% of its kinetic energy on Sb (29% on Sb2 and 23% on Sb1) and 47% on Se (18% on Se1 and 15% on Se3); and the lowest mode of the waves that double the cell, at q = (0, 1/2, 0), is 17 cm⁻¹, moving the atoms mostly along a, with 52% of its kinetic energy on Sb (27% on Sb2 and 24% on Sb1) and 48% on Se (17% on Se1 and 16% on Se3). Under 40 cm⁻¹ the fit can be off by tens of cm⁻¹, and can hide a weak instability. A mode can be low because its atoms are heavy, so these shares needn't show which atom is held most loosely.", "At 600 K its phonons are strongly damped. Heat then also shifts their frequencies, which is left out, and can change the value by a third or more.", "A separate calculation of its harmonic spectrum, by frozen waves, found no imaginary mode at its own wavevectors.", "The remaining notes are on the crystal's structure and ground state.", "The crystal lies 25 meV per atom above another structure of this formula, a measured one (COD 1537807) in space group Pnma, whose strongest bonds, judged by their lengths, form chains."]}, "run_times": {"this_property": ["Drawing of randomly displaced supercells: 1 s on 4 vCPUs (AMD EPYC).", "r²SCAN+rVV10 single point, 74 runs: from 14 s (80 atoms, 2 k-points) to 88 s (100 atoms, 12 k-points) on 16 vCPUs, summing to 40 min.", "r²SCAN DFPT permittivity and Born charges with their ground state (20 atoms, 48 k-points, further k-points of its own for the field's response): 2.7 min on 16 vCPUs (AMD EPYC).", "phono3py and FourPhonon, phonon Boltzmann transport with three-phonon scattering and randomly sampled four-phonon processes, after a fit of force constants to given forces (20 atoms, 325 three-phonon q-points): 7.8 min on 16 vCPUs (AMD EPYC).", "Together these used 13 vCPU-hours."]}}